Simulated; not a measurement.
{"formula": "CsNa2CrH6", "space_group": "Pnnm", "property": "refractive index and optical absorption", "method": {"name": "r²SCAN by independent particles, moved to HSE06's gap, without excitons, local fields, phonons or spin–orbit coupling", "program": "dft", "known_error": "We have no test on magnets, and in our tests on 54 other crystals with direct gaps over 1.2 eV, it missed the refractive index measured below the gap by 3% on average."}, "notes": ["In a magnet one shift for all transitions is crude, and those within an ion's own shell, which colour many such crystals, are missing.", "HSE06 can open a false gap in a magnetic chalcogenide, pnictide or intermetallic compound of V, Cr, Fe, Co or Ni that is really a metal, or make a real gap far too wide: in one of our tests three times the measured one.", "The onsets share the error of HSE06's gap. In our tests on 44 magnetic insulators of 3d metals, HSE06 missed the measured gap, mostly an edge of absorption, by 0.7 eV on average, and was usually too wide.", "The remaining notes are on the crystal's structure and ground state.", "r²SCAN can choose the wrong magnetic order, or give one to a crystal that really has none."], "caution": "Some of these results are doubtful; see the notes after them.", "values": {"refractive_index_at_long_wavelengths": 1.76, "electronic_permittivity": 3.1, "refractive_index_at_589_nm": 1.81, "refractive_index_at_589_nm_by_polarisation": {"along a": 1.81, "along b": 1.81, "along c": 1.8}, "birefringence_at_long_wavelengths": 0.014, "birefringence_at_589_nm": 0.016, "abbe_number": 24, "onset_of_direct_absorption_at_1_per_μm_eV": 4.61, "onset_above_band_gap_eV": 0.59, "onset_of_direct_absorption_at_10_per_μm_eV": 5.18, "direct_absorption_at_589_nm_per_μm": 0, "efficiency_of_an_ideal_solar_cell_0.5_μm_thick_by_direct_absorption_percent": 0.0}, "structure": {"cell": {"a": 5.773, "b": 8.35, "c": 5.886}, "sites": [["Cs", "2a", 0, 0, 0], ["Na", "4g", 0.4261, 0.2796, 0], ["Cr", "2c", 0, 0.5, 0], ["H", "4g", 0.287, 0.5535, 0], ["H", "8h", 0.0729, 0.357, 0.2044]], "relaxed_in": "r²SCAN", "starting_structure": "a calculated one from the Alexandria database"}, "ground_state": {"method": "r²SCAN", "program": "dft", "energy_above_hull_meV_per_atom": 35, "magnetic_order": "antiferromagnetic"}, "notes_on_the_results": {"notes": ["Every transition is moved up by 1.15 eV, which makes the least direct gap 4.02 eV, as in HSE06. That is also its band gap.", "The transition across r²SCAN's least direct gap is forbidden or nearly so: its Kane energy 2|p|²/m is under 0.01 eV. The first transition at that point whose mean Kane energy is 1 eV or more lies 1.18 eV higher.", "Direct absorption that is under 1 per μm, but can still matter in a thick piece, begins at the least direct gap of 4.02 eV.", "Some polarisation reaches 1 per μm at 4.57 eV, and at 4.65 eV all of them do, a spread of 0.08 eV. By axis, it is first reached at 4.61 eV along a, 4.65 eV along b and 4.58 eV along c.", "Up to 11 eV, the mean ε₂, smoothed by 0.1 eV, has peaks of 4.7 at 6.1 eV and 3.7 at 9.0 eV.", "The order of its spins splits polarisations that the given structure makes alike, so the spread of the onsets is unsure, and the birefringence may owe something to that order.", "The remaining notes are on the crystal's structure and ground state.", "Without a U, the gap in r²SCAN of a compound with moments on an open d shell can be several times too narrow."]}, "run_times": {"this_property": ["HSE06 single point with band energies (40 atoms, 3×3×3 k-mesh, bands at 8 k-points, spin-polarised): 58 s on 32 vCPUs (Intel Xeon).", "r²SCAN single point with independent-particle optics (40 atoms, 96 k-points, 48-point k-mesh for the optics, 235 bands, k·p interpolation between the k-points, spin-polarised): 6.1 min on 16 vCPUs (Intel Xeon).", "r²SCAN single point with independent-particle optics (40 atoms, 96 k-points, 1 k-point for the optics, 83 empty bands, spin-polarised): 84 s on 16 vCPUs (Intel Xeon).", "Together these used 2.5 vCPU-hours."]}}